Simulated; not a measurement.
{"formula": "SrYGaS4", "space_group": "P2_1/m", "property": "effective masses", "method": {"name": "r²SCAN without spin–orbit coupling or phonons, as the bare bands' conductivity masses, averaged over each edge's carriers at 300 K", "program": "The DFT code and BoltzTraP2 26.3.1", "known_error": "In our tests against HSE06 with spin–orbit coupling, r²SCAN's mean masses were 8% off for the electrons of 12 semiconductors and 13% off for the holes of nine, which were mostly too light."}, "notes": ["A carrier's mass is the harmonic mean over directions.", "The distance to the next band is the least at one k-point, among the states within 0.1 eV of the edge.", "Coordinates of k are in the reciprocal axes of the conventional cell.", "The remaining notes are on the crystal's structure and ground state.", "The gap in r²SCAN is typically 20 to 30% too narrow, by our tests."], "values": {"electron_mass_mₑ": 0.57, "electron_masses_by_direction_mₑ": {"at 10° from [10−1]": 0.47, "along b": 0.59, "at 3° from [101]": 0.68}, "electron_density_of_states_mass_mₑ": 0.56, "effective_density_of_conduction_states_at_300_K_per_cm3": 1.1e+19, "conduction_bottom_at": "zone-boundary point k = (0.5, 0, 0)", "distance_to_the_next_conduction_band_eV": 1.07, "hole_mass_mₑ": 0.87, "hole_masses_by_direction_mₑ": {"along b": 0.34, "at 9° from the normal to the ab plane": 3.4, "at 9° from a": 4.6}, "hole_density_of_states_mass_mₑ": 1.5, "effective_density_of_valence_states_at_300_K_per_cm3": 4.8e+19, "valence_top_at": "Γ", "distance_to_the_next_valence_band_eV": 0.38}, "structure": {"cell": {"a": 6.512, "b": 6.663, "c": 8.017, "beta": 107.15}, "sites": [["Sr", "2e", 0.2478, 0.25, 0.0599], ["Y", "2e", 0.2223, 0.25, 0.5546], ["Ga", "2e", 0.7606, 0.25, 0.6803], ["S", "2e", 0.5489, 0.25, 0.4052], ["S", "2e", 0.5599, 0.25, 0.8629], ["S", "4f", 0.0019, 0.5051, 0.7292]], "relaxed_in": "r²SCAN", "starting_structure": "a calculated one from the Alexandria database"}, "ground_state": {"method": "r²SCAN", "program": "dft", "energy_above_hull_meV_per_atom": 83, "magnetic_order": "none"}, "run_times": {"this_property": ["r²SCAN single point with band energies, 4 runs (14 atoms, 30 k-points): from 10 s (bands at 53 k-points) to 26 s (bands at 256 k-points) on 16 vCPUs (AMD EPYC), summing to 77 s.", "BoltzTraP2, band interpolation and Boltzmann transport (14 atoms, 3 bands, 732 irreducible k-points): 27 s on 4 vCPUs (AMD EPYC).", "r²SCAN single point with band energies, 2 runs (14 atoms, 30 k-points, bands at 320 k-points): 17 to 19 s each on 16 vCPUs (AMD EPYC).", "Together these used 32 vCPU-minutes."]}}